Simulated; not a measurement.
{"formula": "C16H11NO", "space_group": "P-1", "property": "Bader charges", "method": {"name": "r²SCAN+rVV10, with Bader's analysis of an all-electron density by linearised augmented plane waves (LAPW), on the structure that was relaxed by PAW", "program": "dft", "known_error": "We give no figure for the error by LAPW, which is used since the crystal has a C–C bond under 1.3 Å. How the electrons of a short C–C bond, triple or double, are divided between its two carbons is sensitive to the method and the basis, so those carbons' own charges are less sure than an element's mean."}, "notes": ["Sites are numbered by element in the order of the structure's list, and are given only where an element's atoms differ by 0.05 e or more.", "A Bader charge is not an oxidation state: in a salt it's usually smaller, and in an alloy it also counts how the atoms share the space.", "Our own script averages the atoms' charges, and gives any maximum of the density on a bond between two like atoms of a non-metal or metalloid to those atoms.", "The remaining notes are on the crystal's structure and ground state.", "In a crystal of molecules, the gap in r²SCAN+rVV10 was typically 35 to 45% narrower than by G₀W₀ in our tests."], "values": {"mean_charges_e": {"C": 0.08, "H": 0.11, "O": -1.15, "N": -1.25}, "charges_of_unlike_sites_e": {"C1": 0.64, "C2": -0.08, "C3": -0.14, "C4": 0.02, "C5": 0.01, "C6": -0.12, "C7": 0.02, "C8": 0.04, "C9": -0.23, "C10": -0.09, "C11": -0.13, "C12": 0.02, "C13": -0.05, "C14": 0.11, "C15": 0.62, "C16": 0.61, "H1": 0.61, "H2": 0.07, "H3": 0.01, "H4": 0.26, "H5": 0.0, "H6": 0.07, "H7": 0.01, "H8": 0.01, "H9": 0.08, "H10": 0.01, "H11": 0.02}, "mean_basin_volumes_Å3": {"C": 12.3, "H": 6.1, "O": 16.1, "N": 14.7}}, "structure": {"cell": {"a": 5.669, "b": 8.832, "c": 12.494, "alpha": 86.46, "beta": 79.1, "gamma": 77.16}, "sites": [["C", "2i", 0.0359, 0.0196, 0.2884], ["C", "2i", 0.0453, 0.0578, 0.794], ["C", "2i", 0.1258, 0.1231, 0.8575], ["C", "2i", 0.1804, 0.9371, 0.6169], ["C", "2i", 0.2101, 0.3121, 0.4472], ["C", "2i", 0.2176, 0.1946, 0.9274], ["C", "2i", 0.2385, 0.4655, 0.1227], ["C", "2i", 0.2573, 0.913, 0.3261], ["C", "2i", 0.2506, 0.3642, 0.5279], ["C", "2i", 0.2991, 0.2607, 0.9903], ["C", "2i", 0.3007, 0.4247, 0.6155], ["C", "2i", 0.3265, 0.5281, 0.2015], ["C", "2i", 0.3512, 0.481, 0.6926], ["C", "2i", 0.3852, 0.3349, 0.0665], ["C", "2i", 0.38, 0.7234, 0.9077], ["C", "2i", 0.439, 0.54, 0.7764], ["H", "2i", 0.0216, 0.7755, 0.7857], ["H", "2i", 0.0569, 0.515, 0.1053], ["H", "2i", 0.1224, 0.878, 0.5555], ["H", "2i", 0.1753, 0.2676, 0.3746], ["H", "2i", 0.2066, 0.8098, 0.3682], ["H", "2i", 0.2158, 0.6275, 0.247], ["H", "2i", 0.2409, 0.0404, 0.5798], ["H", "2i", 0.3243, 0.9757, 0.3824], ["H", "2i", 0.2603, 0.8236, 0.9498], ["H", "2i", 0.3345, 0.8588, 0.6455], ["H", "2i", 0.4046, 0.8781, 0.2568], ["O", "2i", 0.1165, 0.156, 0.2434], ["N", "2i", 0.2943, 0.6638, 0.8322]], "relaxed_in": "r²SCAN+rVV10", "starting_structure": "a measured one from the Crystallography Open Database"}, "ground_state": {"method": "r²SCAN+rVV10", "program": "dft", "energy_above_hull_meV_per_atom": 438, "magnetic_order": "none"}, "notes_on_the_results": {"notes": ["The remaining notes are on the crystal's structure and ground state.", "Its volume ends 5% smaller than in the measured structure from which it began. The calculation leaves out thermal and zero-point expansion."]}, "run_times": {"this_property": ["r²SCAN+rVV10 all-electron LAPW single point with Bader charges (58 atoms, 72 k-points): 9.5 min on 16 vCPUs (Intel Xeon)."]}}